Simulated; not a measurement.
{"formula": "C3HO6Tb", "space_group": "Pnma", "property": "effective masses", "method": {"name": "r²SCAN+rVV10 without spin–orbit coupling or phonons, as the bare bands' conductivity masses, averaged over each edge's carriers at 300 K", "program": "Our DFT code and BoltzTraP2 26.3.1"}, "notes": ["A carrier's mass is the harmonic mean over directions.", "The distance to the next band is the least at one k-point, among the states within 0.1 eV of the edge.", "Real 4f levels, which are left out, can lie within the gap, and then take the place of a band edge.", "Coordinates of k are in the reciprocal axes of the conventional cell.", "The remaining notes are on the crystal's structure and ground state.", "Tb is calculated as trivalent, with its 4f electrons held in the core, so their moment and levels are left out. Its PAW file is pslibrary's, regenerated with an added f projector that was set by agreement with VASP.", "Tb's filled 4f level can really lie above the anions' bands, and narrow the gap greatly.", "The gap in r²SCAN+rVV10 is usually too narrow, unless a real 4f level lies inside it."], "caution": "Some of these results are doubtful; see the notes after them.", "values": {"electron_mass_mₑ": 7.1, "electron_masses_by_direction_mₑ": {"along b": 3.2, "along c": 19, "along a": 19}, "electron_density_of_states_mass_mₑ": 6.9, "effective_density_of_conduction_states_at_300_K_per_cm3": 4.5e+20, "conduction_bottom_at": "Γ", "distance_to_the_next_conduction_band_eV": 0.0, "hole_mass_mₑ": 2.6, "hole_masses_by_direction_mₑ": {"along a": 1.0, "along c": 7.6, "along b": 28}, "hole_density_of_states_mass_mₑ": 6.0, "effective_density_of_valence_states_at_300_K_per_cm3": 3.7e+20, "valence_top_at": "zone-boundary point k = (0, 0.5, 0.5)", "distance_to_the_next_valence_band_eV": 0.0}, "structure": {"cell": {"a": 6.984, "b": 10.495, "c": 6.546}, "sites": [["Tb", "4c", 0.2017, 0.25, 0.1334], ["H", "4c", 0.2837, 0.25, 0.6192], ["C", "4c", 0.1281, 0.25, 0.6297], ["C", "8d", 0.0958, 0.5211, 0.9516], ["O", "4c", 0.0348, 0.25, 0.4629], ["O", "4c", 0.0543, 0.25, 0.8029], ["O", "8d", 0.0877, 0.6238, 0.8506], ["O", "8d", 0.24, 0.0456, 0.9794]], "relaxed_in": "r²SCAN+rVV10", "starting_structure": "a measured one from the Crystallography Open Database"}, "ground_state": {"method": "r²SCAN+rVV10", "program": "our DFT code", "energy_above_hull_meV_per_atom": 73, "magnetic_order_without_4f_moments": "none"}, "notes_on_the_results": {"notes": ["Two bands meet at the valence top, to within 5 meV."], "on_the_method": {"known_error": "We have no test on bands as narrow as its electrons', whose masses depend strongly on the functional, and whose real carriers often hop as small polarons."}}, "run_times": {"this_property": ["Our DFT code, r²SCAN+rVV10 single point with band energies, 5 runs (44 atoms, 24 k-points): from 18 s (bands at 30 k-points) to 61 s (bands at 320 k-points) on 16 vCPUs (AMD EPYC), summing to 3.2 min.", "BoltzTraP2, band interpolation and Boltzmann transport (44 atoms, 8 bands, 424 irreducible k-points): 5 s on 4 vCPUs (Intel Xeon).", "Together these used 51 vCPU-minutes."]}}